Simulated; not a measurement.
{"formula": "Ag2Zn3", "space_group": "R-3m", "property": "orbital make-up of the electronic states", "method": {"name": "r²SCAN, with Löwdin's projections of the states", "program": "our DFT code", "known_error": "In our tests on 61 crystals, our DFT code and VASP agreed within 0.05 eV on a centre and 1 point on a share nine times in ten, but another choice of orbitals often changes a share by 10 to 60% of itself, and typically moves a centre by 0.1 eV, or by 0.3 for an early metal's d and 0.7 for a metal's p."}, "notes": ["Our DFT code projects the states on free atoms' orbitals, made orthogonal by Löwdin's method, and our own script averages over energy, so counts and shares are approximate.", "A shell's centre is the mean energy of the middle 80% of its filled states, over all its element's atoms, and its marks are the means around their 10% and 90% points. Its count includes its share of the bonds, so a formally empty shell has one too.", "In our tests against measurement (in arXiv:1505.05245 and arXiv:2007.11150), r²SCAN put the d states of Zn and Cd 1.6 to 3.2 eV too high.", "Energies are from the Fermi level, and states are counted down to −12 eV, or −17 for Zn 3d. A shell may have gaps between its marks, so its centre is a mean and needn't be a level. Weight in a distant band can pull a mark far out, and the centre too.", "Densities of states are of both spins, and are converged to about 5%, except beside narrow peaks and in dips. Those at the Fermi level are averaged over about 0.1 eV, so beside a steep edge they take in its tail."], "caution": "Some of these results are doubtful; see the notes after them.", "structure": {"cell": {"a": 2.839, "c": 33.257}, "sites": [["Ag", "6c", 0, 0, 0.4006], ["Zn", "3a", 0, 0, 0], ["Zn", "6c", 0, 0, 0.1986]], "relaxed_in": "r²SCAN", "starting_structure": "a calculated one from the Alexandria database"}, "values": {"filled_shells": {"Ag 4d": {"electrons_per_atom": 9.9, "centre_eV": -5.36, "lower_mark_eV": -6.8, "upper_mark_eV": -4.1}, "Zn 3d": {"electrons_per_atom": 10.0, "centre_eV": -7.8, "lower_mark_eV": -8.3, "upper_mark_eV": -7.2}}, "states_at_the_fermi_level_per_eV_per_atom": 0.26, "mean_states_per_eV_per_atom_in_ranges_from_the_fermi_level": {"−1.5 to 0 eV": 0.25, "−0.3 to 0 eV": 0.26, "0 to 0.3 eV": 0.26, "0 to 1.5 eV": 0.26}, "shares_at_the_fermi_level_percent": {"Ag 4d": 5, "Zn 3d": 1, "the rest": 94}, "states_at_the_fermi_level_per_eV_per_atom_of_its_element": {"Ag 4d": 0.031, "Zn 3d": 0.006}}, "ground_state": {"method": "r²SCAN", "program": "our DFT code", "energy_above_hull_meV_per_atom": 45, "magnetic_order": "none"}, "notes_on_the_results": {"notes": ["Within 1.5 eV of the Fermi level the density of states, per eV and atom and averaged over about 0.1 eV, is highest (0.30) at +1.05 eV. Within 1.5 eV of the Fermi level it is lowest (0.21) at +0.60 eV.", "The rest of the states lies in shells that aren't named, such as most elements' outer s, or in no orbital, as between the atoms. At the Fermi level it is so large that the named shells are a poor description. Most metals' empty p shells aren't projected on, so their neighbours' counts and shares take in part of that weight.", "The remaining notes are on the crystal's structure and ground state.", "Another structure of this formula, one from Alexandria in space group C2/m, lies 13 meV per atom below the crystal."]}, "run_times": {"this_property": ["Our DFT code, r²SCAN single point with density of states (5 atoms, 14×14×14 k-mesh, 27×27×27 k-mesh for the density of states): 46 s on 16 vCPUs (Intel Xeon)."]}}